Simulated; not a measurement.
{"material": "amorphous Hf₄₈Y₃₃Si₁₉ oxide", "nominal_atomic_percent": {"Hf": 16.93, "O": 64.73, "Si": 6.7, "Y": 11.64}, "how_its_cells_were_made": "The learned potential PET-MAD-S 1.6 cooled 6 melts of about 100 atoms (starting temperature 4300 to 4500 K) at 95 to 99 K/ps, with its pressure corrected to DFT's, to 45% of their starting temperature, and then to 300 K in a few ps. VASP, in r²SCAN+rVV10 without spin, then relaxed each glass's atoms and volume at 0 K. Springs kept the hot anions from pairing. So fast a quench leaves more disorder than a real glass has, and the composition may really crystallise or unmix.", "cells": 6, "density": {"method": "The volume that VASP's r²SCAN+rVV10 gave after the learned potential's quench.", "known_error": "It was 4% from the measured density (root mean square) in 45 oxide glasses and dense films.", "g_per_cm3": 6.72}, "thermal_conductivity": {"method": "Calculated by the harmonic theory of Allen and Feldman, in r²SCAN+rVV10 without spin, by our plane-wave PAW DFT code. That relaxed each cell's atoms again at its volume, to 0.003 eV/Å, and found its force constants by perturbation theory, at 500 eV and Γ. They were interpolated to 4×4×4 wavevectors, with the long-ranged forces of the Born charges. A mode's diffusivity sums its couplings to the others by the heat flux, and we gave that sum's delta function a Gaussian's standard deviation of 1.1 to 1.2 meV, which is four spacings of the lower half of the modes. The modes have Bose–Einstein statistics, and the structure is frozen at every temperature. Anharmonicity, the long free paths of sound waves, any electrons' heat and a film's interfaces are left out.", "known_error": "It usually reads low, and it failed its check on films. For about 55 bulk oxide glasses at room temperature, it gave a median 0.8 of the measured value, and 0.65 to 1.1 for eight in ten. About a quarter of those were measured as diffusivities, which we multiplied by our own heat capacities. For 19 oxide and nitride films the median was 0.8 too, but that range was 0.5 to 1.6, and it predicted the changes between one laboratory's films no better than assuming none. In–Zn and In–Ga–Zn oxides read 0.45 to 0.75, and no oxide of Hf or Zr could be checked. Other temperatures are nearly unchecked, and the cold values can be much lower still, as Si₃N₄'s was at 100 K.", "numerical_tests": "In tests on three to fourteen oxide cells each, other k-points, a higher cutoff or HSE06 moved the value at 300 K by under 2%. Twice the atoms moved Al₂O₃'s by 2%, and SiO₂'s by −1 ± 8%. VASP's force constants, with our own sum, agreed within 3% in two cells.", "cautions": ["Some of these results are doubtful; see the notes after them."], "at_300_k_w_per_m_k": 0.762, "its_standard_error_over_the_cells": 0.02, "by_cell_at_300_k_w_per_m_k": {"1": 0.76, "2": 0.808, "3": 0.779, "4": 0.788, "5": 0.737, "6": 0.699}, "thermal_diffusivity_at_300_k_mm2_per_s": 0.326, "by_temperature_w_per_m_k": {"100 K": 0.397, "150 K": 0.538, "200 K": 0.64, "250 K": 0.711, "300 K": 0.762, "400 K": 0.825, "500 K": 0.861, "600 K": 0.882}, "notes_on_the_results": {"cautions": ["In cell 6, some interpolated modes away from Γ are imaginary, and are left out."]}}, "minimum_thermal_conductivity": {"method": "Cahill and Pohl's formula, for comparison, with the speeds of sound from Voigt's averages of VASP's r²SCAN+rVV10 elastic constants. For those a learned potential proposed how the ions follow a strain.", "known_error": "For about 75 oxides and nitrides, the value at 300 K was a median 1.0 times the measured one, and 0.7 to 1.6 for eight in ten. Such cells' Young's moduli average about a fifth under the measured ones, so the speeds are probably a tenth low.", "longitudinal_and_transverse_speeds_km_per_s": [5.04, 2.64], "at_300_k_w_per_m_k": 0.93, "at_high_temperature_w_per_m_k": 1.0}, "thermodynamics": {"method": "Our harmonic sums over the same r²SCAN+rVV10 modes of our DFT code, at constant volume.", "known_error": "They weren't checked against measurements. They leave out anharmonicity, expansion, the glass transition and the configurational entropy.", "heat_capacity_j_per_g_k": {"100 K": 0.146, "150 K": 0.218, "200 K": 0.274, "250 K": 0.316, "300 K": 0.348, "400 K": 0.39, "500 K": 0.414, "600 K": 0.43}, "vibrational_entropy_at_300_k_j_per_k_and_mole_of_atoms": 19.5, "zero_point_energy_mev_per_atom": 72.1}, "vibrations": {"method": "Our sums over the same harmonic r²SCAN+rVV10 modes and Allen–Feldman diffusivities of our DFT code, with the cells pooled. A participation ratio is 1 where all atoms share a mode's energy equally.", "known_error": "They weren't checked against measurements. In four cells of various glasses, VASP's wavenumbers agreed within about 5 cm⁻¹ (root mean square). So small a cell describes the lowest band poorly, and overstates a localised mode's participation ratio.", "columns": ["per cent of the modes", "their mean diffusivity in mm²/s", "per cent of the conductivity at 300 K", "their mean participation ratio at Γ", "per cent of the infrared intensity at Γ, by the Born charges of every cell"], "by_wavenumber_per_cm": {"0 to 100": [9.1, 0.573, 21.6, 0.24, 0.8], "100 to 200": [18.6, 0.386, 28.6, 0.31, 5.4], "200 to 300": [16.5, 0.279, 17.0, 0.38, 15.4], "300 to 400": [13.2, 0.262, 11.5, 0.34, 21.4], "400 to 500": [12.8, 0.263, 9.6, 0.3, 18.1], "500 to 600": [11.5, 0.257, 7.1, 0.3, 12.6], "600 to 700": [6.2, 0.251, 3.1, 0.22, 5.7], "700 to 800": [3.8, 0.123, 0.7, 0.1, 3.6], "800 to 900": [3.1, 0.056, 0.2, 0.05, 5.0], "900 to 1000": [3.9, 0.127, 0.5, 0.08, 8.4], "1000 to 1100": [1.4, 0.111, 0.1, 0.05, 3.6]}}, "dielectric_response": {"method": "Perturbation theory in r²SCAN+rVV10 by our DFT code, on a shifted 2×2×2 mesh, with the ions' part from the harmonic modes at Γ. One soft mode can dominate that part in a cell, so these are medians over every cell.", "known_error": "These weren't themselves checked against measurements. In 356 oxide cells both constants were a median 2% above those of a method in VASP, whose static constant erred by about 25% against measured oxides. That one was 1.6 to 1.8 times too high for five of nine films with much La or Zr, and only 0.4 to 0.6 of the four highest measured constants, those of Nb₂O₅, SrTa₂O₆, LaLuO₃ and a bismuth borate.", "electronic_dielectric_constant": 3.77, "static_dielectric_constant": 16.1, "mean_born_charges_e": {"Hf": 4.77, "O": -2.29, "Si": 3.45, "Y": 3.83}}, "run_times": ["r²SCAN+rVV10 relaxation, perturbation theory with a field and Allen–Feldman sums in our DFT code, 6 runs (97 to 102 atoms): 631 to 1,070 s each on 16 vCPUs (AMD EPYC, Intel Xeon)."]}